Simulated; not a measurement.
{"formula": "CuAuIn2S4", "space_group": "Fmm2", "property": "lattice thermal conductivity", "of": {"temperature_K": 300}, "method": {"name": "the phonons' Boltzmann equation with three-phonon, four-phonon and isotope scattering, and wave-like tunnelling between branches, on forces from r²SCAN", "program": "The DFT code, phono3py 4.13 and FourPhonon 1.3, with our own scripts for the force constants", "known_error": "In our test of r²SCAN near 300 K on 44 crystals that are bonded in three dimensions, it lay typically 13% above single crystals' measured values and 50% above polycrystals', and one in ten was off by a factor of 2."}, "notes": ["The crystal is taken as perfectly ordered, and any mixing of its elements on one kind of site, as in a solid solution, would usually lower the conductivity, and greatly if their masses differ widely.", "The conductivity is a mean over directions, for the perfect lattice as it is at 0 K, whether or not that survives to this temperature.", "The force constants were fitted to the forces in 178 randomly displaced supercells, with Born charges found by perturbation theory with r²SCAN.", "The strongest bonds set the cubic forces' share, which says little of a loosely held atom.", "The carriers' medians are weighted by the heat that each mode carries, and that of the free path needn't be the product of the other two. These medians follow whichever modes still carry the heat, so more scattering can raise them.", "The carriers' speed along a direction is only its part that way, and the figures that name no direction are of the mean.", "Branches are counted from the lowest at each wavevector.", "The phonons' mesh has 1,620 wavevectors, and a listed mode's share of the heat is that of all its equivalent wavevectors together. The modes nearest Γ also stand for the longer waves that the mesh misses, so their shares, and those of the lowest frequencies, depend on the mesh.", "Tunnelling between branches is in the conductivity, and is left out of the shares of the heat and of the medians.", "An element's sites are numbered in the order in which the structure lists them.", "Wavevectors q are in the reciprocal axes of the conventional cell.", "The values leave out spin–orbit coupling.", "The remaining notes are on the crystal's structure and ground state.", "r²SCAN puts Cu's and Ag's filled d levels too high, so such a compound's gap is typically 0.6 to 1.1 eV too narrow, and can close."], "values": {"conductivity_W_per_m_K": 2.8, "conductivity_by_axis_W_per_m_K": {"a": 4.6, "b": 2.2, "c": 1.7}, "isotopically_pure_conductivity_W_per_m_K": 2.9, "conductivity_in_100_nm_grains_W_per_m_K": 1.9, "conductivity_by_axis_within_one_100_nm_grain_W_per_m_K": {"a": 3.2, "b": 1.4, "c": 0.96}, "frequency_below_which_heat_is_carried_in_100_nm_grains_cm-1": {"50%": 41, "90%": 83}, "percent_of_heat_by_the_lowest_three_branches_in_100_nm_grains": 61, "lattice_thermal_diffusivity_mm2_per_s": 1.7, "isochoric_heat_capacity_MJ_per_m3_K": 1.67, "heat_carriers": {"median_free_path_nm": 35, "median_speed_km_per_s": 1.7, "median_lifetime_ps": 20, "percent_of_heat_capacity_that_carries_half_the_heat": 1.0}, "heat_carriers_along_the_best_direction": {"median_speed_km_per_s": 1.6, "median_lifetime_ps": 14, "percent_of_heat_capacity_that_carries_half_the_heat": 1.2}, "heat_carriers_along_the_worst_direction": {"median_speed_km_per_s": 1.5, "median_lifetime_ps": 39, "percent_of_heat_capacity_that_carries_half_the_heat": 0.18}, "frequency_below_which_heat_is_carried_cm-1": {"50%": 31, "90%": 70}, "percent_of_heat_by_frequency_cm-1": {"0 to 20": 20, "20 to 30": 27, "30 to 40": 17, "40 to 50": 12, "50 to 60": 9, "60 to 70": 6, "70 to 80": 3, "80 to 90": 2, "over 90": 5}, "percent_of_heat_by_branch": {"1": 24, "2": 25, "3": 25, "4": 5, "5": 6, "6": 5, "7 to 24": 11}, "modes_that_carry_the_most_heat": [{"branch": 3, "at": "q = (1/9, 0, 0)", "equivalent_wavevectors": 2, "frequency_cm-1": 22, "speed_km_per_s": 4.5, "lifetime_ps": 100, "percent_of_heat": 3.5}, {"branch": 3, "at": "q = (1/9, 1/9, 0)", "equivalent_wavevectors": 4, "frequency_cm-1": 24, "speed_km_per_s": 4.0, "lifetime_ps": 65, "percent_of_heat": 3.0}, {"branch": 3, "at": "q = (0, 1/9, 0)", "equivalent_wavevectors": 2, "frequency_cm-1": 17, "speed_km_per_s": 3.4, "lifetime_ps": 130, "percent_of_heat": 2.4}, {"branch": 2, "at": "q = (1/9, 1/9, 0)", "equivalent_wavevectors": 4, "frequency_cm-1": 15, "speed_km_per_s": 2.5, "lifetime_ps": 110, "percent_of_heat": 2.0}, {"branch": 2, "at": "q = (0, 1/9, 1/5)", "equivalent_wavevectors": 4, "frequency_cm-1": 12, "speed_km_per_s": 1.8, "lifetime_ps": 160, "percent_of_heat": 1.6}, {"branch": 3, "at": "q = (0, 0, 1/5)", "equivalent_wavevectors": 2, "frequency_cm-1": 20, "speed_km_per_s": 3.2, "lifetime_ps": 71, "percent_of_heat": 1.6}, {"branch": 2, "at": "q = (1/9, 2/9, 1/5)", "equivalent_wavevectors": 8, "frequency_cm-1": 24, "speed_km_per_s": 2.9, "lifetime_ps": 39, "percent_of_heat": 1.6}, {"branch": 2, "at": "q = (1/9, 1/9, 1/5)", "equivalent_wavevectors": 8, "frequency_cm-1": 21, "speed_km_per_s": 2.2, "lifetime_ps": 53, "percent_of_heat": 1.6}], "heat_capacity_weighted_anharmonic_linewidth_percent_of_frequency": 2.3, "cubic_forces_at_classical_thermal_displacements_percent_of_harmonic": 23, "four_phonon_percent_of_heat_carrying_phonons_scattering": 11, "tunnelling_percent_of_conductivity": 4}, "structure": {"cell": {"a": 7.994, "b": 7.987, "c": 11.441}, "sites": [["Cu", "4a", 0, 0, 0], ["Au", "4a", 0, 0, 0.4008], ["In", "8b", 0.25, 0.25, 0.2263], ["S", "8c", 0, 0.2469, 0.0972], ["S", "8d", 0.2151, 0, 0.8612]], "relaxed_in": "r²SCAN", "starting_structure": "a calculated one from the Alexandria database"}, "ground_state": {"method": "r²SCAN", "program": "dft", "energy_above_hull_meV_per_atom": 51, "magnetic_order": "none"}, "notes_on_the_results": {"notes": ["The conductivity would be 13% higher without four-phonon scattering, and unchanged in the relaxation-time approximation.", "Our own correction for the longest sound waves, which phono3py's mesh samples poorly, gives 10% of the conductivity.", "The grains' walls are taken to scatter every phonon. The conductivity in grains includes 0.10 W/(m K) of tunnelling, which was calculated again with the walls' scattering added to the modes' widths. The values by axis within one grain include tunnelling.", "Tunnelling isn't calculated again for the mean values without four-phonon scattering and with one isotope of each element, but is held at 0.10 W/(m K).", "By the fitted force constants, the lowest optical mode at Γ is 47 cm⁻¹, moving the atoms mostly along a, with 43% of its kinetic energy on In, 37% on Au and 17% on S; and the lowest mode of the waves that double the cell, at the zone-boundary point q = (1, 0, 0), is 34 cm⁻¹, moving the atoms mostly along a, with 81% of its kinetic energy on In and 19% on S (19% on S1). Under 40 cm⁻¹ the fit can be off by tens of cm⁻¹, and can hide a weak instability. A mode can be low because its atoms are heavy, so these shares needn't show which atom is held most loosely.", "A separate calculation of its harmonic spectrum, by frozen waves, found no imaginary mode at its own wavevectors."]}, "run_times": {"this_property": ["Drawing of randomly displaced supercells: 2 s on 4 vCPUs (AMD EPYC).", "r²SCAN single point, 102 runs: from 7 s (32 atoms, 12 k-points) to 15 s (40 atoms, 9 k-points) on 16 vCPUs (AMD EPYC), summing to 19 min.", "r²SCAN single point, 80 runs: from 13 s (24 atoms, 9 k-points) to 31 s (40 atoms, 6 k-points) on 4 vCPUs (AMD EPYC), summing to 30 min.", "r²SCAN DFPT permittivity and Born charges with their ground state (8 atoms, 128 k-points, 432-point k-mesh for the density and further k-points of its own for the field's response): 74 s on 16 vCPUs (AMD EPYC).", "phono3py and FourPhonon, phonon Boltzmann transport with three-phonon scattering and randomly sampled four-phonon processes, after a fit of force constants to given forces (8 atoms, 1,620 three-phonon q-points): 6.2 min on 16 vCPUs (AMD EPYC).", "Together these used 9.0 vCPU-hours."]}}